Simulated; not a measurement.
{"formula": "Sr3LaCu4O8", "space_group": "Pmc2_1", "property": "relaxed structure and formation energy", "method": {"name": "r²SCAN+U (U = 3 eV on Cu)", "program": "dft", "known_error": "On oxides, oxysalts and halides of mono- and divalent Cu in our tests, each left out of the fit of its elements' energies, it missed measured formation enthalpies by 0.02 eV per atom on average. Its competing phases and elements may have used any of our builds. Put on one zero, their energies agreed within 0.13 meV per atom in nine of ten, but about one magnetic run in fifty ended in another state."}, "notes": ["The hull is built from a list of measured and predicted phases of these elements, in the same method. Most of those were relaxed by a learned potential and then loosely by DFT, which in a few left the potential's cell as it was.", "The energies of the metals with a U, and of O₂, F₂ and Cl₂, each have a shift that is fitted to measured formation enthalpies.", "A label such as Sr1 counts that element's sites, in the structure's order.", "The formation energy is relative to fcc Sr (ferromagnetic in r²SCAN, unlike the real metal; the moments lower that metal by about 8 meV per Sr atom), double hcp La, Cu's fitted energy and O₂'s fitted energy.", "Our list of phases has no other structure of this formula, so none was compared.", "The relaxed crystal is itself among the listed phases, one from the Materials Project.", "Its gap is called direct or indirect in the zone of the magnetic cell, which is twice as large as the crystal's primitive cell and folds its bands.", "In our tests on ten oxides and oxychlorides of divalent Cu, the gap in r²SCAN with a U missed measured ones by 0.4 eV on average, and was from 1.0 too narrow to 0.4 too wide.", "r²SCAN+U can choose the wrong magnetic order, or give one to a crystal that really has none."], "caution": "Some of these results are doubtful; see the notes after them.", "values": {"formation_energy_eV_per_atom": -2.119, "energy_above_hull_meV_per_atom": 22, "band_gap_eV": 1.17, "gap_is_direct": true, "least_direct_gap_eV": 1.17, "density_g_per_cm3": 5.86, "volume_Å3_per_atom": 13.88, "magnetic_order": "antiferromagnetic", "kind_of_order_is_decided_in_this_method": true, "net_moment_μB_per_formula_unit": 0.0, "dimensions_of_bonding": 3, "is_polar": true, "nearest_neighbours_Å": {"Cu–O": 1.8, "La–O": 2.47, "Sr–O": 2.58}, "neighbours": {"Sr1": "8 O (7 at 2.58 to 2.74 and 1 at 3.17 Å)", "Sr2": "8 O (7 at 2.58 to 2.74 and 1 at 3.22 Å) and 8 Cu at 3.22 to 3.42 Å", "Sr3": "8 O (4 at 2.63, 3 at 2.68 and 1 at 2.93 Å)", "La": "8 O at 2.47 to 2.80 Å and 6 Cu (2 at 3.26, 2 at 3.30 and 2 at 3.34 Å)", "Cu1 and Cu4": "5 O (4 at 1.84 to 2.06 and 1 at 2.61 to 2.62 Å)", "Cu2": "2 O at 1.80 and 1.82 Å (178° apart)", "Cu3": "4 O at 1.90 to 1.94 Å, 6 Sr (2 at 3.22, 2 at 3.24 and 2 at 3.25 Å) and 2 La at 3.26 Å", "O1": "2 Cu at 1.89 Å (151° apart), 1 La at 2.47 Å and 3 Sr (1 at 2.59, 1 at 3.17 and 1 at 3.22 Å)", "O2": "2 Cu at 1.84 Å (170° apart), 3 Sr (1 at 2.68, 1 at 2.74 and 1 at 2.93 Å) and 1 La at 2.80 Å", "O3 and O6": "2 Cu at 1.90 to 1.99 Å (176 to 180° apart) and 4 Sr at 2.59 to 2.69 Å", "O4": "2 Cu at 1.80 and 2.61 Å and 4 Sr at 2.58 Å", "O5 and O8": "2 Cu at 1.93 to 2.06 Å (173 to 180° apart), 2 La at 2.56 to 2.60 Å and 2 Sr at 2.63 to 2.74 Å", "O7": "2 Cu at 1.82 and 2.62 Å, 2 La at 2.52 Å and 2 Sr at 2.68 Å"}, "shortest_distances_of_other_pairs_Å": {"Cu–Cu": 3.36, "Sr–Sr": 3.54, "Sr–La": 3.56, "La–La": 3.66}, "lowest_mixture_of_other_formulas": [{"formula": "SrCuO2", "space_group": "Cmcm", "share_of_atoms": 0.625, "formation_energy_eV_per_atom": -1.993, "structure_is_from": "the Materials Project"}, {"formula": "La2CuO4", "space_group": "I4/mmm", "share_of_atoms": 0.219, "formation_energy_eV_per_atom": -2.946, "structure_is_from": "the Materials Project"}, {"formula": "SrCu2O2", "space_group": "I4_1/amd", "share_of_atoms": 0.156, "formation_energy_eV_per_atom": -1.608, "structure_is_from": "the Materials Project"}], "energy_above_that_mixture_meV_per_atom": 22}, "structure": {"cell": {"a": 3.655, "b": 10.967, "c": 11.083}, "sites": [["Sr", "2a", 0, 0.0047, 0], ["Sr", "2a", 0, 0.2195, 0.27], ["Sr", "2a", 0, 0.489, 0.0626], ["La", "2a", 0, 0.284, 0.7924], ["Cu", "2b", 0.5, 0.0339, 0.7454], ["Cu", "2b", 0.5, 0.2482, 0.5291], ["Cu", "2b", 0.5, 0.2474, 0.0328], ["Cu", "2b", 0.5, 0.4656, 0.3108], ["O", "2a", 0, 0.07, 0.7217], ["O", "2a", 0, 0.463, 0.3254], ["O", "2b", 0.5, 0.106, 0.1325], ["O", "2b", 0.5, 0.1357, 0.4111], ["O", "2b", 0.5, 0.1514, 0.8861], ["O", "2b", 0.5, 0.3543, 0.1688], ["O", "2b", 0.5, 0.357, 0.6529], ["O", "2b", 0.5, 0.3859, 0.9253]], "relaxed_in": "r²SCAN+U (U = 3 eV on Cu)", "before_relaxation": {"source": "a calculated one from the Materials Project", "space_group": "Pmc2_1", "cell": {"a": 3.667, "b": 11.058, "c": 11.144}, "sites": [["Sr", "2a", 0, 0.0063, 0], ["Sr", "2a", 0, 0.2183, 0.2715], ["Sr", "2a", 0, 0.4885, 0.0631], ["La", "2a", 0, 0.282, 0.792], ["Cu", "2b", 0.5, 0.0347, 0.7439], ["Cu", "2b", 0.5, 0.2473, 0.5327], ["Cu", "2b", 0.5, 0.2478, 0.0324], ["Cu", "2b", 0.5, 0.4619, 0.3144], ["O", "2a", 0, 0.0643, 0.7297], ["O", "2a", 0, 0.4557, 0.3323], ["O", "2b", 0.5, 0.1076, 0.1325], ["O", "2b", 0.5, 0.1348, 0.4145], ["O", "2b", 0.5, 0.1533, 0.8856], ["O", "2b", 0.5, 0.3551, 0.1691], ["O", "2b", 0.5, 0.3574, 0.6561], ["O", "2b", 0.5, 0.385, 0.9237]]}}, "notes_on_the_results": {"notes": ["DFT reaches this structure both by itself and after a learned potential has taken the relaxation's first steps. No distortion of lower symmetry was looked for, except any that an order of spins or orbitals brings, so the crystal may be unstable against one.", "Through its 8 O, Sr1 shares faces with 4 Sr, 1 La and 2 Cu, edges with 4 Cu, and corners with 6 Sr, 3 La and 2 Cu. Through its 8 O, Sr2 shares faces with 5 Sr and 2 Cu, edges with 4 Cu, and corners with 7 Sr, 2 La and 2 Cu. Through its 8 O, Sr3 shares faces with 3 Sr, 2 La and 2 Cu, edges with 4 Cu, and corners with 5 Sr, 4 La and 2 Cu. Through its 8 O, La shares faces with 3 Sr, 2 La and 2 Cu, edges with 4 Cu, and corners with 9 Sr and 2 Cu. Through its 2 to 5 O, each Cu shares faces with 0 to 4 Sr and 0 to 2 La, edges with 0 to 6 Sr and 0 to 2 La, and corners with 0 to 6 Sr, 0 to 2 La and 2 to 5 Cu (Cu–O–Cu 151 to 180°).", "Occupations of the d shells' natural orbitals, out of 1 for each spin, with U = 3 eV on Cu: Cu1, majority 1.00 × 2, 0.99, 0.98, 0.97 and minority 1.00 × 2, 0.99, 0.98, 0.43; Cu2, 1.00 × 4, 0.85 in both spins; Cu3, majority 1.00 × 3, 0.97, 0.96 and minority 1.00 × 3, 0.96, 0.52; Cu4, majority 1.00 × 2, 0.99, 0.98, 0.96 and minority 1.00 × 2, 0.99, 0.97, 0.44.", "The electrons with a U may settle in several states, and this is the lowest that a search found in this cell."]}, "run_times": {"relaxation_and_ground_state": ["The learned potential PET-MAD, first guess at the structure, which DFT may not use (32 atoms): 13 s on 4 vCPUs (AMD EPYC).", "r²SCAN+U single point, 2 runs (32 atoms, 24 k-points, spin-polarised): 2.9 to 3.5 min each on 4 vCPUs (AMD EPYC).", "r²SCAN+U single point, 3 runs (spin-polarised, light settings): from 3.5 min (64 atoms, 24 k-points) to 7.3 min (32 atoms, 90 k-points) on 16 vCPUs (AMD EPYC), summing to 17 min.", "r²SCAN+U search for the lowest filling of the orbitals, 3 runs (spin-polarised, light settings): from 75 s (32 atoms, 6 k-points) to 1.8 min (64 atoms, 4 k-points) on 4 vCPUs (AMD EPYC), summing to 4.5 min.", "r²SCAN+U single point, 3 runs (32 atoms): from 42 s (40 k-points, light settings) to 59 s (24 k-points, spin-polarised) on 4 vCPUs (AMD EPYC), summing to 2.6 min.", "r²SCAN+U single point, 60 runs (spin-polarised): from 19 s (64 atoms, 8 k-points, light settings) to 96 s (64 atoms, 45 k-points, light settings) on 16 vCPUs, summing to 46 min.", "r²SCAN+U relaxation, 3 runs (spin-polarised): from 47 s (32 atoms, 24 k-points, 6 steps) to 92 s (64 atoms, 12 k-points, 7 steps) on 16 vCPUs (AMD EPYC), summing to 3.7 min.", "r²SCAN+U single point with band energies, 2 runs (64 atoms, 54 k-points, spin-polarised): 89 s (bands at 4 k-points) and 3.8 min (bands at 48 k-points) on 16 vCPUs (AMD EPYC).", "Together these used 20 vCPU-hours."]}}